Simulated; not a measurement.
{"formula": "Sr2Au2BiP", "space_group": "P-6m2", "property": "electric field gradients and quadrupole couplings", "method": {"name": "r²SCAN+rVV10", "program": "dft", "known_error": "These runs use's own PAW data, which differ from the ground state's."}, "notes": ["Spin–orbit coupling is left out, which can move the gradients at and beside Au and Bi. In our tests it moved some heavy elements' by next to nothing, and Bi's in Bi₂Se₃ by over half."], "caution": "The crystal's structure or ground state is in some doubt; see the notes after the results.", "values": {"sites": {"Sr": {"Vzz_1e21_V_per_m2": 0.45, "asymmetry": 0.0, "isotope": "87Sr", "quadrupole_coupling_size_MHz": 3.3, "highest_NQR_line_MHz": 0.55}, "Au1": {"Vzz_1e21_V_per_m2": 35.1, "asymmetry": 0.0, "isotope": "197Au", "quadrupole_coupling_size_MHz": 464, "highest_NQR_line_MHz": 232}, "Au2": {"Vzz_1e21_V_per_m2": 39.3, "asymmetry": 0.0, "isotope": "197Au", "quadrupole_coupling_size_MHz": 520, "highest_NQR_line_MHz": 260}, "Bi": {"Vzz_1e21_V_per_m2": -36.6, "asymmetry": 0.0, "Vzz_axis": "along c", "isotope": "209Bi", "quadrupole_coupling_size_MHz": 374, "highest_NQR_line_MHz": 62.3}, "P": {"Vzz_1e21_V_per_m2": -9.69, "asymmetry": 0.0}}}, "structure": {"cell": {"a": 4.622, "c": 8.519}, "sites": [["Sr", "2g", 0, 0, 0.2337], ["Au", "1c", "1/3", "2/3", 0], ["Au", "1f", "2/3", "1/3", 0.5], ["Bi", "1d", "1/3", "2/3", 0.5], ["P", "1e", "2/3", "1/3", 0]], "relaxed_in": "r²SCAN+rVV10", "starting_structure": "a calculated one from the Open Quantum Materials Database"}, "ground_state": {"method": "r²SCAN+rVV10", "program": "dft", "energy_above_hull_meV_per_atom": 84, "magnetic_order": "none"}, "notes_on_the_results": {"notes": ["The gradients are for atoms at rest. Vzz is the tensor's principal value of largest size. A coupling is the size of eQVzz/h, for the isotope's tabulated quadrupole moment Q (Stone, IAEA, INDC(NDS)-0833, 2021, and for Bi arXiv:2503.19488). A site's number counts its element's sites in the structure's order.", "By Löwdin's projections in the DFT code, Bi's p orbital along the axis of Vzz holds 1.43 electrons, and the two across it 1.23 each on average. These counts move charge from anions to cations, so they compare only between sites with like neighbours, and to about 0.03 electron. In our tests an imbalance of under 0.2 electron followed the gradient poorly.", "The gradient at Au1 and Au2 is less sure than the known error says. Those of linear gold(I) were 11 to 38% too small, and those of square-planar gold(III) up to 1.9 mm/s off, most of all where the measured one is near zero.", "At Sr, Au1, Au2 and P, a coarser mesh of k-points may change the gradient by up to a quarter, or by 0.04 × 10²¹ V/m² where it is small.", "The remaining notes are on the crystal's structure and ground state.", "The ground state's bands, in r²SCAN+rVV10, touch or overlap only slightly, and that functional can close a real gap."]}, "run_times": {"this_property": ["r²SCAN+rVV10 single point with electric field gradients (6 atoms, 3,000 k-points): 57 s on 4 vCPUs (Intel Xeon).", "r²SCAN+rVV10 single point with electric field gradients on a coarser k-mesh as a check (6 atoms, 1,568 k-points): 47 s on 4 vCPUs (Intel Xeon).", "r²SCAN+rVV10 single point (6 atoms, 320 k-points): 10 s on 4 vCPUs (AMD EPYC).", "Together these used 7.6 vCPU-minutes."]}}